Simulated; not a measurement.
{"formula": "GeSi", "space_group": "F-43m", "property": "a dopant's or impurity's charge states, levels and formation energy", "of": {"defect": "Be on Ge's site"}, "series": ["Guests on Ge's site in GeSi (F-43m)", "Be on Ge's site in different crystals"], "results": {"r²SCAN": {"method": {"name": "r²SCAN supercell at one k-point, searched from several starting structures in PBEsol, corrected for its size, and set against HSE06's band edges, with the energies of the states that are stable or nearly so from a larger supercell of 128 atoms at four k-points", "program": "VASP 6.6.1 for the supercells and the alignment of the band edges, and our DFT code for the host's permittivities, gap in HSE06 and competing phases, with our own scripts for the search, the relaxations and the size correction", "known_error": "As it's run here, against 16 measured levels of s and p elements on a site (12 in Si or Ge), this method was 0.09 eV off on average, or 7% of the gap (34% at worst), where guessing mid-gap is 31% off. That passed our mark. It gave no value for 2 more. The tests of the method as it's run here weren't blind: the calculation, and our rules for which values count, were refined after results on those cases had been seen, though nothing was fitted to them. Formation energies were checked only for 8 interstitial 3d metals in Si, and were 0.43 eV (16%) from measured ones on average, and mostly too low.", "formation_energies": "They are VASP's, all raised by 0.03 eV, which is our DFT code's difference from it on single points at a charge of −2, each with its own elements. That is because VASP's PAW files here are lighter."}, "values": {"host_band_gap_in_HSE06_eV": 1.09, "stable_charges": [0, -1, -2], "further_charges_may_be_stable": true, "transition_levels": [{"charges": "0/-1", "rests_on": "a hydrogen-like model with r²SCAN's band mass", "above_valence_band_eV": 0.03, "below_conduction_band_eV": 1.06, "kind": "shallow acceptor"}, {"charges": "-1/-2", "rests_on": "a hydrogen-like model with r²SCAN's band mass", "above_valence_band_eV": 0.13, "below_conduction_band_eV": 0.96, "kind": "shallow acceptor"}], "formation_energy_with_fermi_level_at_valence_band_top_eV": {"0": 2.33, "-1": 2.37, "-2": 2.5}, "formation_energy_with_fermi_level_in_mid_gap_eV": 1.4, "growth_for_these_energies": {"favours_the_defect": "most", "chemical_potentials_from_elements_at_0_K_eV": {"Be": 0.0, "Ge": 0.0}, "in_equilibrium_with": ["the phases into which the crystal would decompose, in its place", "elemental Be", "elemental Ge"]}}, "bader_charges": {"method": "Bader's partition of r²SCAN's density in our DFT code, on VASP's structures and spins, in units of e. They are usually much smaller than formal charges.", "by_the_cell's_charge": {"−2": {"guest": 1.48, "atom_that_it_replaces": -0.34, "nearest_neighbours": [{"element": "Si", "count": 4, "mean_charge": -0.04, "in_the_perfect_crystal": 0.34}]}}}, "second_code": {"method": "Our DFT code repeated the stable states in r²SCAN as single points on VASP's structures and spins, with its own PAW files and its own energies of the elements. It then searched each for a lower electronic state, with the spin free and the atoms held. The structures, the band edges, any change in a larger supercell and any hydrogen-like estimate are taken from the first calculation, so those aren't checked.", "formation_energy_from_the_elements_in_mid_gap": {"VASP_eV": 1.38, "dft_eV": 1.4, "difference_as_percent": 2.0}, "search_by_charge": {"−2": "It found no state more than 0.05 eV lower."}}}, "HSE06": {"method": {"name": "HSE06 supercell at one k-point, with the atoms relaxed from where r²SCAN left them after a search in PBEsol, and corrected for its size, with r²SCAN's changes of energy in a larger supercell of 128 atoms at four k-points", "program": "Our DFT code, after the semilocal runs in VASP 6.6.1, with our own scripts for the search, the relaxations and the size correction", "known_error": "As it's run here, against 18 measured levels of s and p elements on a site (13 in Si or Ge), this method was 0.08 eV off on average, or 9% of the gap (36% at worst), and mostly too high, where guessing mid-gap is 32% off. That passed our mark. The tests of the method as it's run here weren't blind: the calculation, and our rules for which values count, were refined after results on those cases had been seen, though nothing was fitted to them."}, "values": {"host_band_gap_eV": 1.09, "stable_charges": [0, -1, -2], "further_charges_may_be_stable": true, "transition_levels": [{"charges": "0/-1", "above_valence_band_eV": null, "below_conduction_band_eV": null}, {"charges": "-1/-2", "below_conduction_band_eV": 0.68, "doubt": "Its hole may be widely spread, which in so small a cell makes it too deep"}]}}, "DD-RSH-CAM": {"method": {"name": "DD-RSH-CAM supercell at one k-point, with the atoms relaxed from where r²SCAN left them after a search in PBEsol, and corrected for its size, with r²SCAN's changes of energy in a larger supercell of 128 atoms at four k-points", "program": "Our DFT code, after the semilocal runs in VASP 6.6.1, with our own scripts for the search, the relaxations and the size correction", "known_error": "As it's run here, against 16 measured levels of s and p elements on a site (13 in Si or Ge), this method was 0.10 eV off on average, or 10% of the gap (42% at worst), and mostly too high, where guessing mid-gap is 31% off. That passed our mark. It gave no value for 2 more. The tests of the method as it's run here weren't blind: the calculation, and our rules for which values count, were refined after results on those cases had been seen, though nothing was fitted to them."}, "values": {"host_band_gap_eV": 1.01, "stable_charges": [0, -1, -2], "further_charges_may_be_stable": true, "transition_levels": [{"charges": "0/-1", "above_valence_band_eV": null, "below_conduction_band_eV": null}, {"charges": "-1/-2", "below_conduction_band_eV": 0.56, "doubt": "Its hole may be widely spread, which in so small a cell makes it too deep"}]}}}, "formation_energy_from_the_elements_in_mid_gap": {"about": "The guest comes from its element at 0 K, and any atom that it replaces returns to its own, so no compound limits their chemical potentials. The Fermi level is in the middle of HSE06's gap, and each method has its own lowest charge there. The elements have r²SCAN's structures and magnetic orders in each method, but for weak moments and moves worth under 0.05 eV, and any change that r²SCAN found in a larger supercell is added in each. Unless it's noted otherwise, the r²SCAN and rev-vdW-DF2 values are VASP's, shifted by our DFT code's difference from it on single points in r²SCAN. The HSE06 value comes from the same code and supercells as its levels, with no dispersion forces. The rev-vdW-DF2 value comes from single points in VASP on r²SCAN's structures and spins, at each charge within 0.5 eV of the lowest in r²SCAN. HSE06's and rev-vdW-DF2's formation energies haven't been checked against measurements.", "r²SCAN": {"program": "VASP, shifted towards our DFT code", "charge": -2, "energy_eV": 1.4}, "HSE06": {"program": "our DFT code", "charge": -2, "energy_eV": 1.38, "by_charge_with_fermi_level_at_valence_band_top_eV": {"−2": 2.48}}, "rev-vdW-DF2": {"program": "VASP, shifted towards our DFT code", "charge": -2, "energy_eV": 0.95}}, "explaining_quantities": {"about": "These are for the first supercell, and the charges that came out stable, except those whose energy is only an estimate. Each functional relaxes from the last one's structure, and stops once it's predicted to gain under 8 meV more (16 in r²SCAN, after its first step), so distances may be a few hundredths of an Å off its own minimum, or still the last one's. One k-point can split bonds that should be equal, by as much as 6% for a soft centre in a narrow gap, and so a splitting of that size doesn't show a real distortion. A guest's move off its site may be false too. Orbitals are Kohn–Sham ones at the supercell's one k-point, which misses the band edges, and count from that functional's own valence-band top with no correction for the cell's charge, so they aren't transition levels. The nearest atoms needn't all be bonded.", "host_band_edges_on_r²SCAN's_structure_with_the_mean_potentials_aligned": {"r²SCAN": {"valence_band_top_eV": 0.0, "conduction_band_bottom_eV": 0.78}, "HSE06": {"valence_band_top_eV": -0.21, "conduction_band_bottom_eV": 0.89}}, "host_static_permittivity_in_r²SCAN_principal_values": [13.0, 13.0, 13.0], "r²SCAN": {"moments_and_shares": "within VASP's atomic spheres", "nearest_atoms_of_the_replaced_atom_Å": {"Si": [2.4, 2.4, 2.41, 2.4]}, "by_charge": {"-2": {"no_atom_moved_in_this_functional": true, "nearest_atoms_Å": {"Si": [2.18, 2.18, 2.2, 2.2]}, "guest_off_its_site_Å": 0.07, "largest_move_of_a_host_atom_Å": 0.26, "the_cell's_moment_μB": 0, "highest_filled_orbital": {"eV": 0.02, "percent_on_the_guest": 4}, "lowest_empty_orbital": {"eV": 1.27, "percent_on_the_guest": 0}}}}, "HSE06": {"moments_and_shares": "Hirshfeld's and Voronoi's, in our DFT code", "nearest_atoms_of_the_replaced_atom_Å": {"Si": [2.4, 2.4, 2.41, 2.4]}, "by_charge": {"-1": {"nearest_atoms_Å": {"Si": [2.2, 2.2, 2.22, 2.22]}, "guest_off_its_site_Å": 0.04, "largest_move_of_a_host_atom_Å": 0.24, "the_cell's_moment_μB": 1, "moment_on_the_guest_μB": 0.05, "highest_filled_orbital": {"eV": -0.05, "percent_on_the_guest": 4}, "lowest_empty_orbital": {"eV": 0.29, "percent_on_the_guest": 6}}, "-2": {"nearest_atoms_Å": {"Si": [2.19, 2.19, 2.21, 2.21]}, "guest_off_its_site_Å": 0.06, "largest_move_of_a_host_atom_Å": 0.24, "the_cell's_moment_μB": 0, "highest_filled_orbital": {"eV": -0.05, "percent_on_the_guest": 5}, "lowest_empty_orbital": {"percent_on_the_guest": 1}}}}, "DD-RSH-CAM": {"moments_and_shares": "Hirshfeld's and Voronoi's, in our DFT code", "nearest_atoms_of_the_replaced_atom_Å": {"Si": [2.4, 2.4, 2.41, 2.4]}, "by_charge": {"-1": {"nearest_atoms_Å": {"Si": [2.19, 2.2, 2.21, 2.21]}, "guest_off_its_site_Å": 0.05, "largest_move_of_a_host_atom_Å": 0.25, "the_cell's_moment_μB": 1, "moment_on_the_guest_μB": 0.04, "highest_filled_orbital": {"eV": -0.03, "percent_on_the_guest": 4}, "lowest_empty_orbital": {"eV": 0.36, "percent_on_the_guest": 6}}, "-2": {"no_atom_moved_in_this_functional": true, "nearest_atoms_Å": {"Si": [2.18, 2.18, 2.2, 2.2]}, "guest_off_its_site_Å": 0.07, "largest_move_of_a_host_atom_Å": 0.26, "the_cell's_moment_μB": 0, "highest_filled_orbital": {"eV": -0.03, "percent_on_the_guest": 5}, "lowest_empty_orbital": {"eV": 1.51, "percent_on_the_guest": 1}}}}}, "structure": {"host": {"relaxed_in": "r²SCAN", "relaxed_by": "our DFT code", "cell": {"a": 5.547}, "sites": [["Ge", "4a", 0, 0, 0], ["Si", "4c", 0.25, 0.25, 0.25]], "starting_structure": "a calculated one from the Materials Project"}, "defect_in_r²SCAN": {"supercell_vectors_Å": [[-8.32, 0.0, 8.32], [0.0, 8.32, 8.32], [-8.32, 8.32, 0.0]], "the_16_nearest_atoms_from_the_guest_by_charge_Å": {"-2": [["Si", 1.29, -1.18, -1.31], ["Si", -1.31, -1.19, 1.28], ["Si", 1.23, 1.34, 1.22], ["Si", -1.24, 1.33, -1.24], ["Ge", -0.07, -2.67, 2.73], ["Ge", 2.74, -2.67, -0.06], ["Ge", 0.04, -2.67, -2.76], ["Ge", -2.76, -2.67, 0.04], ["Ge", 2.72, 0.13, 2.71], ["Ge", -2.73, 0.12, -2.73], ["Ge", -2.77, 0.04, 2.75], ["Ge", 2.75, 0.04, -2.77], ["Ge", 0.02, 2.81, 2.72], ["Ge", 2.73, 2.81, 0.02], ["Ge", -0.04, 2.8, -2.74], ["Ge", -2.74, 2.8, -0.04]]}}}, "notes": {"on all the methods": ["Charges from 0 to −2 were calculated, in a supercell of 54 atoms whose images lie 11.8 Å apart. There, at one mean-value k-point, away from Γ, VASP relaxed 20 defect structures with PBEsol, and then, with r²SCAN, the best at each charge that the defect held. A relaxation stops, often at its first step in the second functional, once it is predicted to gain under 4 meV more in the first or 8 meV in the second (16 after its first step), and that gain is counted. One that runs out of steps may have up to 50 meV left. The size correction (after Kumagai and Oba) uses a static permittivity of 13.0. Of the structures in PBEsol, 12 began from random distortions, at a charge of −2. Where PBEsol left other forms near the best there, the lowest few were relaxed in r²SCAN too. That stage found no clearly lower state that is counted.", "Only the nearest neighbours are listed, so longer bonds may be left out.", "Every value leaves out spin–orbit coupling, which in r²SCAN narrows the host's gap by 0.06 eV (7%).", "The host was relaxed with its symmetry kept. On a coarser k-mesh that both codes took, VASP's gap with the supercell's PAW files differs from our DFT code's in HSE06 by +0.009 eV (+0.9%), and in DD-RSH-CAM by +0.058 eV (+5.8%). The conduction-band bottom is set by our DFT code's gap, so depths below it from VASP's cells would change by as much against VASP's own.", "DD-RSH-CAM's share of exact exchange comes from the electronic permittivity in r²SCAN, and wasn't made self-consistent. Fitted to the screening in the random-phase approximation on r²SCAN's bands, its inverse range is 1.22 Å⁻¹.", "The search can still miss a lower structure. In 91 settled defects of a random sample, twelve further random starting structures at each charge that they held lowered the least energy at some Fermi level by over 0.1 eV in 11, in r²SCAN's first supercell. The median of those falls was 0.4 eV (17% of the gap), and the largest 1.9 eV. Counting unstable charges too, 27 of 424 states fell by over 0.1 eV. This record's values include no such further random structures.", "To scale any error here, 0.1 eV is 9.1% of this crystal's gap in HSE06. The tests and other runs of ours that the methods' notes cite mostly used earlier builds of the programs."], "on r²SCAN": ["Aligned by the mean electrostatic potential, HSE06's valence-band top lies 0.21 eV below r²SCAN's, and its conduction-band bottom 0.11 eV above r²SCAN's, whose gap is 0.78 eV with the supercell's settings. Unless it is said below, a deep level stays put while those edges move, so its depth changes by that edge's shift.", "With r²SCAN, VASP also relaxed the states that are stable or nearly so in a larger supercell, of 128 atoms whose images lie 15.7 Å apart, and corrected them likewise. That changed their energies by +0.02 eV at −2. In that cell they and the perfect crystal were last relaxed with four k-points in place of one, which by itself changed their energies by up to 0.01 eV. The results include those changes, while the structures are the first cell's. Any other charge takes the change of the nearest one that was repeated. Counting from the valence-band top, the first cell alone gave (0/−1) shallow, about 0.032 eV from the valence-band top by a hydrogen-like model; (−1/−2) shallow, about 0.13 eV from the valence-band top by a hydrogen-like model.", "The level (0/−1) is shallow: no deeper state of its hole was found by a search that began in PBEsol, and a hydrogen-like model with a calculated band mass of 0.4 free-electron masses binds it by roughly 0.032 eV. The level (−1/−2) is shallow: no deeper state of its hole was found by a search that began in PBEsol, and a hydrogen-like model with a calculated band mass of 0.4 free-electron masses binds it by roughly 0.13 eV.", "At a charge of −2, it has 4 Si at 2.19 Å, where Ge had 4 Si at 2.40 Å.", "These energies put the crystal 14 meV per atom above its competing phases of other formulas, which is within the functional's error, so it is taken as level with them, which narrows the chemical potentials' range or fixes them.", "No run was made at a positive charge, since the search stops where PBEsol shows no level of the defect's own for more holes, so such a state isn't ruled out.", "The chemical potentials rest on energies at 0 K in r²SCAN, by our DFT code, of the elements, the host and any competing phases, each relaxed within its symmetry and searched for lower magnetic states in small cells. Those phases were picked from lists of known and predicted crystals by earlier calculations and learned potentials' estimates, so one may have been missed. Unmeasured cells that seem to be only the host with a little of the guest weren't counted."], "on HSE06": ["Our DFT code then relaxed the perfect cell and two of the defect's structures in HSE06, on the same lattice. The perfect cell's atoms hardly moved. The valence-band top is the perfect cell's highest level, moved by HSE06's step from its k-point to the true top, and the gap of 1.1 eV is HSE06's by our DFT code.", "A carrier is widely spread in the hybrid. In so small a cell such a hole's exchange with itself and the size correction tend to make its level too deep, and it may really be shallow.", "At each structure's end our DFT code searched for a lower electronic state, with the net spin free. The atoms were held in that search, so it can miss a state that is lower only once they have moved. For the states that count it found none more than 0.03 eV lower.", "With r²SCAN, VASP also relaxed the states that are stable or nearly so in a larger supercell, of 128 atoms whose images lie 15.7 Å apart, and corrected them likewise. That changed their energies by +0.02 eV at −2. In that cell they and the perfect crystal were last relaxed with four k-points in place of one, which by itself changed their energies by up to 0.01 eV. HSE06 wasn't run in that cell, and its energies at those charges are given the same changes. Any other charge takes the change of the nearest one that was repeated.", "As the Fermi level rises through the gap, the defect's charge goes from 0 to −1, then −2. (0/−1) isn't settled: at a charge of 0, a further hole may well be held like the one before it, but this method can't show by how much. (−1/−2) lies 0.41 eV above the valence-band top and 0.68 eV below the conduction-band bottom. It isn't known whether the defect can turn positive.", "Counting from the valence-band top, the study from r²SCAN's energies, in the same gap, has (0/−1) shallow, about 0.032 eV from the valence-band top by a hydrogen-like model; (−1/−2) shallow, about 0.13 eV from the valence-band top by a hydrogen-like model.", "At a charge of −2, it has 4 Si at 2.20 Å, where Ge had 4 Si at 2.40 Å. At a charge of −1, with one unpaired electron and 32% of the atoms' spin on three Si, one Be and two Ge, it has 4 Si at 2.21 Å, where Ge had 4 Si at 2.40 Å.", "The defect's own relaxation in HSE06 gained 0.02 eV at −1 and 0.01 eV at −2. At a charge of −1 a carrier has a wide orbital, which in so small a cell gains up to 0.11 eV too much by exchange with itself, so it may be bound that much less.", "The following capture's numbers are only for information, and aren't settled, since a carrier has a wide orbital, which so small a cell confines. At a charge of −1 the defect can capture an electron from the conduction-band bottom, which frees 0.68 eV. The atoms then move, by 0.5 amu^½ Å in mass-weighted distance, and give 0.06 eV to phonons, so the emission peaks at 0.62 eV. They relax too little within the cell for the phonons' energy to be told from noise, but by a classical estimate the band is 0.13 eV wide at half its height at 300 K. As it came, that energy is 51 meV, for a Huang–Rhys factor of 1.2, which is only for information. The two states' parabolas cross 1.6 eV up, which is the classical barrier to capture without light. Any error in HSE06's gap passes into these energies."], "on DD-RSH-CAM": ["Our DFT code then relaxed the perfect cell and two of the defect's structures in DD-RSH-CAM, on the same lattice. The perfect cell's atoms hardly moved. The valence-band top is the perfect cell's highest level, moved by DD-RSH-CAM's step from its k-point to the true top, and the gap of 1.0 eV is DD-RSH-CAM's by our DFT code. DD-RSH-CAM's share of exact exchange falls from 100% at short range to 8% at long range, which is the inverse of the crystal's electronic permittivity, and is half way between at 0.4 Å.", "A carrier is widely spread in the hybrid. In so small a cell such a hole's exchange with itself and the size correction tend to make its level too deep, and it may really be shallow.", "At each structure's end our DFT code searched for a lower electronic state, with the net spin free. The atoms were held in that search, so it can miss a state that is lower only once they have moved. For the states that count it found none more than 0.03 eV lower.", "With r²SCAN, VASP also relaxed the states that are stable or nearly so in a larger supercell, of 128 atoms whose images lie 15.7 Å apart, and corrected them likewise. That changed their energies by +0.02 eV at −2. In that cell they and the perfect crystal were last relaxed with four k-points in place of one, which by itself changed their energies by up to 0.01 eV. DD-RSH-CAM wasn't run in that cell, and its energies at those charges are given the same changes. Any other charge takes the change of the nearest one that was repeated.", "As the Fermi level rises through the gap, the defect's charge goes from 0 to −1, then −2. (0/−1) isn't settled: at a charge of 0, a further hole may well be held like the one before it, but this method can't show by how much. (−1/−2) lies 0.45 eV above the valence-band top and 0.56 eV below the conduction-band bottom. It isn't known whether the defect can turn positive.", "Counting from the valence-band top, the study from r²SCAN's energies, in HSE06's gap of 1.1 eV, has (0/−1) shallow, about 0.032 eV from the valence-band top by a hydrogen-like model; (−1/−2) shallow, about 0.13 eV from the valence-band top by a hydrogen-like model.", "At a charge of −2, it has 4 Si at 2.19 Å, where Ge had 4 Si at 2.40 Å. At a charge of −1, with one unpaired electron, it has 4 Si at 2.20 Å, where Ge had 4 Si at 2.40 Å.", "The defect's own relaxation in DD-RSH-CAM gained 0.01 eV at −1 and 0.00 eV at −2. At a charge of −1 a carrier has a wide orbital, which in so small a cell gains up to 0.14 eV too much by exchange with itself, so it may be bound that much less.", "The following capture's numbers are only for information, and aren't settled, since a carrier has a wide orbital, which so small a cell confines. At a charge of −1 the defect can capture an electron from the conduction-band bottom, which frees 0.56 eV. The atoms then move, by 0.6 amu^½ Å in mass-weighted distance, and give 0.06 eV to phonons, so the emission peaks at 0.50 eV. They relax too little within the cell for the phonons' energy to be told from noise, but by a classical estimate the band is 0.13 eV wide at half its height at 300 K. As it came, that energy is 51 meV, for a Huang–Rhys factor of 1.2, which is only for information. The two states' parabolas cross 1.0 eV up, which is the classical barrier to capture without light. Any error in DD-RSH-CAM's gap passes into these energies."]}, "run_times": ["HSE06 single point, with a search for lower states, in our DFT code (54 atoms): 113 s on 8 vCPUs (AMD EPYC).", "HSE06 relaxation, with a search for lower states, in our DFT code, 3 runs (54 atoms): 66 to 340 s each on 8 vCPUs (AMD EPYC, Intel Xeon).", "HSE06 band edges of the host in our DFT code (2 atoms): 5 s on 16 vCPUs (AMD EPYC).", "DD-RSH-CAM single point, with a search for lower states, in our DFT code (54 atoms): 104 s on 8 vCPUs (AMD EPYC).", "DD-RSH-CAM relaxation, with a search for lower states, in our DFT code, 3 runs (54 atoms): 64 to 377 s each on 8 vCPUs (AMD EPYC, Intel Xeon).", "DD-RSH-CAM band edges of the host in our DFT code (2 atoms): 7 s on 16 vCPUs (AMD EPYC).", "HSE06 single point, with a search for lower states, in our DFT code (54 atoms): 9 s on one H100.", "DD-RSH-CAM single point, with a search for lower states, in our DFT code (54 atoms): 10 s on one H200.", "HSE06 single point of a reference in our DFT code, 2 runs (2 atoms): 12 to 16 s each on 8 vCPUs (AMD EPYC).", "r²SCAN single point, with a search for lower states, in our DFT code, 2 runs (54 atoms): 35 to 61 s each on 8 vCPUs (AMD EPYC, Intel Xeon).", "r²SCAN single point of a reference in our DFT code, 2 runs (2 atoms): 3 to 4 s each on 8 vCPUs (AMD EPYC)."]}